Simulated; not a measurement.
{"formula": "Ac2PH2Br", "space_group": "P-3m1", "property": "relaxed structure and formation energy", "method": {"name": "r²SCAN", "program": "dft", "known_error": "On compounds other than oxides and halides in our tests, it missed measured formation enthalpies by 0.06 eV per atom and volumes by 1.6% on average."}, "notes": ["A learned potential took the relaxation's first steps, and DFT finished it. No distortion of lower symmetry was looked for, except any that an order of spins or orbitals brings, so the crystal may be unstable against one.", "The values with spin–orbit coupling rest on a further run, with no atom moved. All the others leave it out.", "The hull is built from a list of measured and predicted phases of these elements, in the same method. Most of those were relaxed by a learned potential and then loosely by DFT, which in a few left the potential's cell as it was.", "The formation energy leaves out zero-point energy, which matters with so much hydrogen.", "Our list of phases has no other structure of this formula, so none was compared.", "Actinium has no stable isotope, so this crystal is radioactive.", "The gap in r²SCAN is typically 20 to 30% too narrow, by our tests."], "values": {"formation_energy_eV_per_atom": -1.45, "energy_above_hull_meV_per_atom": 0, "cohesive_energy_eV_per_atom": 4.19, "band_gap_eV": 1.96, "gap_is_direct": true, "least_direct_gap_eV": 1.96, "density_g_per_cm3": 6.96, "volume_Å3_per_atom": 22.54, "magnetic_order": "none", "formation_energy_with_spin_orbit_eV_per_atom": -1.446, "band_gap_with_spin_orbit_eV": 1.95, "least_direct_gap_with_spin_orbit_eV": 1.95, "dimensions_of_bonding": 3, "is_polar": false, "nearest_neighbours_Å": {"Ac–H": 2.5, "Ac–P": 3.1, "H–Br": 3.22}, "neighbours": {"Ac": "3 H at 2.50 Å, 3 P at 3.10 Å and 3 Br at 3.43 Å", "P": "6 Ac at 3.10 Å", "H": "3 Ac at 2.50 Å", "Br": "6 H at 3.22 Å and 6 Ac at 3.43 Å"}, "lowest_mixture_of_other_formulas": [{"formula": "AcH2Br", "space_group": "R-3m", "share_of_atoms": 0.667, "formation_energy_eV_per_atom": -1.279, "structure_is_by_analogy": true}, {"formula": "AcP", "space_group": "Fm-3m", "share_of_atoms": 0.333, "formation_energy_eV_per_atom": -1.75, "structure_is_by_analogy": true}], "energy_above_that_mixture_meV_per_atom": -14}, "structure": {"cell": {"a": 4.297, "c": 8.459}, "sites": [["Ac", "2d", "1/3", "2/3", 0.2192], ["P", "1a", 0, 0, 0], ["H", "2d", "1/3", "2/3", 0.7427], ["Br", "1b", 0, 0, 0.5]], "relaxed_in": "r²SCAN", "before_relaxation": {"source": "a calculated one from the Alexandria database", "space_group": "P-3m1", "cell": {"a": 4.292, "c": 8.433}, "sites": [["Ac", "2d", "1/3", "2/3", 0.2181], ["P", "1a", 0, 0, 0], ["H", "2d", "1/3", "2/3", 0.7461], ["Br", "1b", 0, 0, 0.5]]}}, "notes_on_the_results": {"notes": ["Through its 3 P, 3 H and 3 Br, Ac shares faces with 6 Ac, edges with 6 Ac, and corners with 6 Ac.", "The formation energy is relative to fcc Ac, black P (measured enthalpies usually start from red P or else from white P, which lies higher), H₂ molecules and solid Br₂.", "No moments survive from a start with parallel spins.", "The band gap is direct, at Γ."]}, "run_times": {"relaxation_and_ground_state": ["The learned potential PET-MAD, first guess at the structure, which DFT may not use (6 atoms): 12 s on 4 vCPUs (AMD EPYC).", "r²SCAN single point, 3 runs (6 atoms): from 5 s (75 k-points) to 16 s (81 k-points, spin-polarised) on 4 vCPUs (Intel Xeon), summing to 35 s.", "r²SCAN relaxation (6 atoms, 81 k-points, 6 steps): 30 s on 4 vCPUs (Intel Xeon).", "r²SCAN single point with band energies, 2 runs (6 atoms, 81 k-points): 6 s (bands at 7 k-points) and 14 s (bands at 68 k-points) on 4 vCPUs (Intel Xeon).", "r²SCAN+SOC single point with band energies (6 atoms, 75 k-points, bands at 7 k-points): 32 s on 4 vCPUs (Intel Xeon).", "Together these used 8.6 vCPU-minutes."]}}